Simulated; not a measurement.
{"formula": "LiTl2AgS4", "space_group": "I-4", "property": "effective masses", "method": {"name": "r²SCAN+rVV10 without spin–orbit coupling or phonons, as the bare bands' conductivity masses, averaged over each edge's carriers at 300 K", "program": "The DFT code and BoltzTraP2 26.3.1"}, "notes": ["A carrier's mass is the harmonic mean over directions.", "The distance to the next band is the least at one k-point, among the states within 0.1 eV of the edge.", "Spin–orbit coupling splits a degenerate valence top, and can make the holes' density-of-states mass lighter.", "The remaining notes are on the crystal's structure and ground state.", "r²SCAN+rVV10 puts Cu's and Ag's filled d levels too high, so such a compound's gap is typically 0.6 to 1.1 eV too narrow, and can close."], "caution": "Some of these results are doubtful; see the notes after them.", "values": {"electron_mass_mₑ": 0.16, "electron_masses_by_direction_mₑ": {"in the ab plane": 0.15, "along c": 0.17}, "electron_density_of_states_mass_mₑ": 0.15, "effective_density_of_conduction_states_at_300_K_per_cm3": 1.4e+18, "conduction_bottom_at": "Γ", "distance_to_the_next_conduction_band_eV": 1.84, "hole_mass_mₑ": 0.99, "hole_masses_by_direction_mₑ": {"in the ab plane": 0.94, "along c": 1.1}, "hole_density_of_states_mass_mₑ": 2.2, "effective_density_of_valence_states_at_300_K_per_cm3": 8.4e+19, "valence_top_at": "Γ", "distance_to_the_next_valence_band_eV": 0.0}, "structure": {"cell": {"a": 5.807, "c": 11.531}, "sites": [["Li", "2a", 0, 0, 0], ["Tl", "2b", 0, 0, 0.5], ["Tl", "2c", 0, 0.5, 0.25], ["Ag", "2d", 0, 0.5, 0.75], ["S", "8g", 0.239, 0.2417, 0.8788]], "relaxed_in": "r²SCAN+rVV10", "starting_structure": "a calculated one from the Open Quantum Materials Database"}, "ground_state": {"method": "r²SCAN+rVV10", "program": "dft", "energy_above_hull_meV_per_atom": 12, "magnetic_order": "none"}, "notes_on_the_results": {"notes": ["Two bands meet at the valence top, to within 5 meV.", "The gap of these bands, 0.65 eV, is well under HSE06's with spin–orbit coupling, 1.29, so a light band's mass is probably too light."], "on_the_method": {"known_error": "These bands' gap is far from HSE06's, which our tests don't cover, and a light band's mass can then be off by a factor of two or more."}}, "run_times": {"this_property": ["r²SCAN+rVV10 single point with band energies, 2 runs (8 atoms, 128 k-points): 12 s (bands at 39 k-points) and 12 s (bands at 1 k-point) on 4 vCPUs (Intel Xeon).", "r²SCAN+rVV10 single point with band energies, 5 runs (8 atoms, 128 k-points): from 8 s (bands at 266 k-points) to 18 s (bands at 320 k-points) on 16 vCPUs (Intel Xeon), summing to 63 s.", "BoltzTraP2, band interpolation and Boltzmann transport (8 atoms, 4 bands, 788 irreducible k-points): 18 s on 4 vCPUs (Intel Xeon).", "Together these used 20 vCPU-minutes."]}}